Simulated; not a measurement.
{"molecule": "ZrEtCl", "what": "The cross section and rate for the ionisation of chloro(ethyl)zirconium by electrons, with its polarisability, in the gas", "formula": "C2H5ClZr", "ligands": {"Et": "ethyl"}, "about": "Each species is calculated as one molecule in vacuum, in its lowest form found. Molecules are chosen to fill series, and some have never been made.", "note": "ZrEtCl has 1 further Zr–C contact at a bonding distance (2.60 Å) and 1 further Zr–H contact at a bonding distance (2.17 Å).", "series": ["The ions of MEtCl, in the gas", "The ions of ZrClX, in the gas", "The ions of ZrEtClₙ, in the gas"], "method": {"structure": "The lowest form found of the neutral, a triplet, from starts that the learned potential OrbMol-v2 proposed. It was relaxed in ωB97X-D3(BJ), in PySCF.", "cross_section": "The binary-encounter-Bethe (BEB) model of Kim and Rudd (Phys. Rev. A 50, 3954), a formula with no fitted constant, on the binding and kinetic energies of Hartree–Fock orbitals from PySCF 2.15.1. Those are in def2-TZVP. The level with the largest share (95%) of the orbital that ωB97X-D3(BJ)'s ion lacks is moved to ωB97M-V's vertical ionisation energy, as is any that lies above that, and the others keep Hartree–Fock's energies, which are often too deep. The rates depend strongly on those levels, so they're rougher than the peak. It's the total over all the ions that a collision gives, but leaves out excitation followed by autoionisation. Orbitals of like energies are listed together. Atoms beyond Ne have that basis uncontracted, and SBKJC core potentials, after Huo and Kim (Chem. Phys. Lett. 319, 576). Ionisation from those cores is left out.", "on_G₀W₀'s_levels": "The same sum, on ωB97X-D3(BJ)'s orbitals in that basis, with their binding energies from PySCF's G₀W₀ (density-fitted, by analytic continuation), and with no level moved. Each estimates a band of the photoelectron spectrum, without spin–orbit coupling, though beyond about 20 eV a real band often breaks up into satellites. Levels that DFT puts deeper than 40 eV only keep DFT's energies, and are marked so. A level's make-up is Löwdin's, in the free atoms' orbitals. Each spin has levels of its own, which only roughly stand for the ion's multiplets.", "dipole_and_polarisability": "ωB97M-V without its VV10 term, in PySCF, with all electrons in x2c-TZVPPall and diffuse functions. The polarisability is the electronic part alone, from the dipole in small static fields."}, "checks_against_measurements": ["On 1 measured peak cross section of a transition metal's compound, BEB on Hartree–Fock's levels is off by 0.30 Å² (2.0%), but that is too few to judge. BEB on G₀W₀'s levels is off by 9.7%.", "The rates, and the cross sections away from the peak, aren't checked.", "On 23 measured first photoelectron bands of transition metals' compounds (mostly closed shells), G₀W₀ is off by a mean of 0.25 eV (2.6%) and at most 0.7 eV, which passes the limit of 5% that was set beforehand. Their deeper levels aren't checked.", "On 16 measured polarisabilities (of hydrides, halides, three metallocenes and OsO4), ωB97M-V is off by a mean of 0.31 Å³ (3.6%), which passes the limit of 6% that was set beforehand, as do its trends. It had no case like this one, so this counts as unchecked."], "doubts": ["Some of these results are doubtful; see the notes after them."], "vertical_ionisation_energy_eV": {"ωB97M-V": 6.38, "PBE0-D3(BJ)": 6.5, "r²SCAN-D4": 6.54, "B2GP-PLYP-D3(BJ)": 6.45, "CCSD(T)": 6.51}, "Hartree–Fock_orbitals_[binding_eV,kinetic_eV,electrons]": [[6.9, 19.3, 1, "moved to the ionisation energy"], [8.4, 36.0, 1], [9.8, 32.0, 2], [12.1, 22.1, 4], [12.9, 25.5, 2], [13.8, 27.8, 2], [14.7, 30.8, 2], [16.4, 25.9, 2], [17.0, 24.3, 2], [22.8, 33.3, 2], [27.9, 29.6, 1], [28.1, 25.4, 2], [28.3, 21.6, 1], [39.6, 41.5, 2], [40.5, 39.6, 1], [41.9, 40.2, 3], [67.4, 27.7, 1], [68.9, 27.4, 1], [305.5, 435.9, 4]], "BEB_cross_section_Å²": {"8 eV": 0.435, "10 eV": 1.08, "12 eV": 1.92, "15 eV": 3.78, "20 eV": 6.96, "30 eV": 10.9, "50 eV": 13.8, "70 eV": 14.1, "100 eV": 13.5, "200 eV": 10.4, "500 eV": 5.96, "1000 eV": 3.58}, "its_peak": {"eV": 66, "Å²": 14.2}, "BEB_rate_coefficient_for_Maxwellian_electrons_m³_per_s": {"kT = 2 eV": {"value": 1.4e-15, "with_the_methods'_highest_and_lowest_ionisation_energies": [1.2e-15, 1.4e-15]}, "kT = 3 eV": {"value": 6.5e-15, "with_the_methods'_highest_and_lowest_ionisation_energies": [6.2e-15, 6.5e-15]}, "kT = 5 eV": {"value": 3e-14, "with_the_methods'_highest_and_lowest_ionisation_energies": [2.9e-14, 3e-14]}, "kT = 10 eV": {"value": 1.2e-13, "with_the_methods'_highest_and_lowest_ionisation_energies": [1.2e-13, 1.2e-13]}}, "on_G₀W₀'s_levels": {"G₀W₀_levels_[binding_eV,kinetic_eV,electrons,make-up]": [[6.5, 22.5, 1, "45% Zr 4d, 44% Zr 5s"], [6.8, 34.8, 1, "88% Zr 4d"], [9.1, 32.6, 2, "64% C 2p"], [11.3, 22.4, 4, "90% Cl 3p"], [12.0, 25.9, 2, "86% Cl 3p"], [13.0, 28.3, 2, "52% C 2p, 44% H 1s"], [13.7, 31.5, 2, "70% C 2p, 24% H 1s"], [15.3, 26.5, 2, "60% C 2p, 31% H 1s"], [15.9, 24.6, 2, "64% C 2p, 30% H 1s"], [20.2, 34.2, 2, "38% C 2s, 35% H 1s"], [24.0, 25.9, 4, "45% Cl 3s, 29% C 2s"], [35.8, 40.6, 3, "98% Zr 4p"], [36.8, 40.3, 3, "98% Zr 4p"], [60.2, 27.7, 2, "98% Zr 4s", "DFT's"], [279.6, 435.5, 4, "99% C 1s", "DFT's"]], "BEB_cross_section_Å²": {"8 eV": 0.518, "10 eV": 1.4, "12 eV": 2.49, "15 eV": 4.8, "20 eV": 8.38, "30 eV": 12.8, "50 eV": 15.8, "70 eV": 16.1, "100 eV": 15.2, "200 eV": 11.6, "500 eV": 6.61, "1000 eV": 3.96}, "its_peak": {"eV": 64, "Å²": 16.1}, "BEB_rate_coefficient_for_Maxwellian_electrons_m³_per_s": {"kT = 2 eV": 1.7e-15, "kT = 3 eV": 8.1e-15, "kT = 5 eV": 3.6e-14, "kT = 10 eV": 1.4e-13}, "agreement": "Its first level, at 6.54 eV, is 3% above ωB97M-V's vertical ionisation energy. Its peak is 14% above that on Hartree–Fock's levels, and its rate at kT = 3 eV is 24% above theirs."}, "in_ωB97M-V": {"dipole_moment_D": 3.65, "mean_polarisability_Å³": 17.2}, "atoms_in_ωB97X-D3(BJ)_Å": "Zr 0.000 0.000 0.000; C -1.887 -1.533 -0.910; C -2.180 -0.208 -0.222; H -2.170 -1.551 -1.963; H -2.309 -2.408 -0.413; H -0.773 -1.796 -0.949; H -2.697 -0.336 0.735; H -2.734 0.496 -0.839; Cl 1.312 1.843 -0.680", "notes_on_the_results": {"doubts": ["The singlet of ZrEtCl lies too close to its triplet to be sure of its spin."]}, "run_times": ["ωB97X-D3(BJ) relaxations of a neutral species, with its vibrations, and its single points in four functionals and with spin–orbit coupling, and its ions at that structure, its Hartree–Fock orbitals and its dipole in small fields, in PySCF (9 atoms): 1,387 s on 4 vCPUs (AMD EPYC).", "ωB97X-D3(BJ) single points of a neutral and its cation, with the neutral's Hartree–Fock orbitals and G0W0 levels, in PySCF (9 atoms): 117 s on 4 vCPUs (Intel Xeon)."]}